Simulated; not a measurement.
{"material": "amorphous SiO₂/largely crystalline HfO₂ with an oxide layer of 75% Ti and 25% Pm", "family": "dipole layers between amorphous silica and largely crystalline hafnia", "design": {"dopant": "Ti", "codopant": "Pm", "share": 25}, "added_cations_1e14_per_cm2": {"Pm": 1.81, "Ti": 5.44}, "method": "Learned potentials made this structure. NEP89 quenched the two films, and PET-MAD relaxed them, and then, with every mass set to 25 u, melted the middle of the stack at 5000 K, held it at 3200 K for 4.5 ps, cooled it to 1400 K in 9 ps and then to 100 K, and relaxed it. r²SCAN in our DFT code at 500 eV (PAW, Γ point, dipole correction) then relaxed it for up to 12 steps, towards 0.12 eV/Å. Atoms tagged 0 stayed where the potentials put them, and those tagged 2 moved as one body. The undoped stacks' and crystalline oxides' values were calculated beforehand in our DFT code, with the same PAW files. A threshold shift is the vacuum step of a blank, which is the same stack with a layer of HfO₂, less this stack's. The learned potential is poor for open 4f shells, so it melted La in place of Pm, and only the DFT relaxation tells the two apart. There Pm is trivalent, with its 4f electrons held in the core, so their levels are left out of the gap.", "check_against_measurements": "This method missed its check: for six elements, differences between mean shifts were 0.32 V off, where 0.25 was allowed and predicting no change gives 0.44. That supports a large change's direction, and not its size. The other quantities are unchecked. No measured shift was compared for Pm. Measured with Ti alone, in other stacks: about +0.25 V for 1 nm of its oxide (Maeng et al., Applied Physics Letters 96, 082905, 2010).", "limits": "There is no silicon channel, gate metal or fixed charge, and the layer was put at the interface by hand. The potentials have no explicit long-range electrostatics. PET-MAD's energies favour large dipoles more than r²SCAN's do, so it probably exaggerates differences between layers. The slab's free faces can set its gap. The melt's height is fixed by an assumed volume for each oxide, which the added thickness mostly repeats.", "note": "This is one small glass. Its step scatters from glass to glass by 0.6 to 1.2 V, depending on the layer, so only the mean of many is a prediction. A state's shares are as our DFT code divides it among the atoms, and another division would give other shares.", "caution": "Some of these results are doubtful; see the notes after them.", "zero_of_the_shifts": "The blank only adds HfO₂ to HfO₂, which should shift nothing, yet its vacuum step lies 0.26 ± 0.05 V from that of the stack with no layer, for an unknown cause. So the zero of these shifts is unsure by about that much, and those from the blank were mostly more negative than the measured ones. This layer's mean shift is negative from the blank and positive from the stack with no layer, so the calculation doesn't show which way it moves a threshold.", "threshold_shift_of_all_cells_V": {"mean": -0.133, "standard_error": 0.073, "cells": 127, "mean_from_the_stack_with_no_layer": 0.135}, "r2SCAN": {"vacuum_step_hafnia_less_silica_eV": -0.434, "slab_gap_eV": 3.478, "highest_filled_state_shares": {"O": 0.95, "Si": 0.0, "Hf": 0.03, "Ti": 0.02, "Pm": 0.0}, "lowest_empty_state_shares": {"O": 0.21, "Si": 0.01, "Hf": 0.0, "Ti": 0.76, "Pm": 0.01}, "threshold_shift_V": -1.247, "largest_force_left_eV_per_angstrom": 0.109, "dopants": {"Pm": {"effective_coordination_number": 3.83, "oxygen_bond_angstrom": 2.259, "share_of_its_oxygens_on_Si": 0.44, "share_of_its_oxygens_on_Hf": 0.56}, "Ti": {"effective_coordination_number": 4.37, "oxygen_bond_angstrom": 1.857, "share_of_its_oxygens_on_Si": 0.22, "share_of_its_oxygens_on_Hf": 0.65}}, "Si_O_Si_bridges": 43, "oxygens_on_one_Si": 10, "O_O_bonds": 0}, "structure_from_the_learned_potentials": {"cell_angstrom": [10.5, 10.5, 29.0], "elements": "O O Si O O Si O Si Si O O O Si O O O O O O O O O O Si O O O O O Si Si O Si Si O O O O Si O O O O Si Si O Si Si Si O O Si Si O Si O O O Si O O O Si O Si O O Si O O O Si O O Hf O O O Hf O Hf O O O O O O Hf O O Hf O O O O O Hf O Hf O Hf O Hf O Hf Hf O Hf Hf Hf O Hf O O Hf O O Hf O Hf O Hf O O O O O O O O Hf Hf O Hf O O O O Hf O Hf O O O Ti O O O O O O O O O O O Ti O Ti O O Ti Ti Pm O Pm Ti", "tags": "10111001000001111011110001100110010111100010001010000010110100100001101012122121121112211211112112221122221222212121212211221221111211122221121211111111111111111111111", "positions_angstrom": [[6.958, 8.424, 11.418], [4.267, 9.809, 8.705], [2.365, 1.445, 14.401], [9.334, 3.596, 13.399], [2.836, 0.436, 10.503], [1.011, 0.326, 6.658], [6.202, 9.382, 6.785], [8.516, 0.81, 11.65], [4.406, 6.244, 7.127], [1.91, 1.123, 5.556], [3.037, 5.492, 7.517], [6.726, 3.792, 5.097], [10.164, 8.204, 6.545], [0.794, 6.098, 10.181], [9.966, 1.394, 12.01], [2.776, 6.374, 12.26], [0.952, 3.666, 11.736], [7.624, 4.59, 7.515], [2.085, 8.536, 9.974], [5.116, 10.406, 11.773], [0.999, 2.123, 13.904], [3.967, 4.596, 16.538], [8.337, 10.475, 7.775], [10.288, 6.881, 9.087], [7.386, 8.302, 8.824], [1.6, 3.881, 9.186], [8.671, 10.119, 10.529], [5.408, 3.419, 7.379], [9.9, 5.67, 8.081], [3.482, 0.012, 11.936], [6.334, 9.522, 12.447], [10.489, 1.35, 7.363], [3.357, 1.663, 6.083], [0.608, 4.433, 10.352], [8.288, 2.269, 6.444], [9.451, 4.212, 10.324], [3.161, 2.583, 15.238], [2.269, 4.925, 14.463], [8.091, 8.586, 10.268], [9.252, 4.658, 5.593], [2.946, 2.609, 7.364], [0.332, 9.541, 5.932], [2.855, 9.15, 12.5], [2.288, 4.052, 7.692], [7.985, 3.82, 6.125], [8.599, 2.178, 9.079], [8.171, 3.254, 10.165], [4.647, 9.438, 7.164], [2.707, 9.857, 9.258], [0.233, 6.815, 5.91], [1.908, 10.267, 7.882], [6.268, 4.406, 8.368], [8.918, 1.454, 7.682], [4.84, 5.424, 5.761], [2.584, 4.042, 15.804], [10.433, 8.205, 8.159], [5.894, 8.912, 13.84], [6.733, 3.986, 9.854], [7.622, 9.087, 7.439], [9.248, 7.449, 10.249], [4.16, 0.255, 6.311], [5.475, 5.844, 8.335], [0.037, 2.759, 12.792], [4.175, 7.852, 6.917], [10.364, 5.351, 6.549], [8.543, 8.26, 6.386], [1.026, 4.237, 6.691], [3.451, 5.604, 13.543], [0.839, 6.134, 18.261], [4.233, 2.712, 5.167], [3.347, 1.23, 13.035], [5.255, 3.833, 5.782], [8.996, 1.09, 16.713], [6.749, 0.716, 23.843], [7.073, 2.46, 19.849], [6.752, 4.215, 23.852], [1.498, 0.714, 23.843], [8.341, 3.956, 19.507], [2.793, 9.456, 23.474], [3.177, 9.594, 18.29], [7.278, 5.758, 19.536], [9.519, 2.463, 22.083], [5.554, 0.916, 20.258], [6.683, 5.176, 14.861], [4.431, 4.452, 12.972], [9.19, 7.715, 23.895], [6.797, 5.962, 21.891], [5.47, 6.21, 16.049], [6.085, 5.47, 17.939], [6.794, 9.465, 21.885], [2.018, 5.92, 19.856], [0.592, 9.457, 18.131], [5.724, 7.617, 20.139], [7.118, 2.708, 14.594], [6.798, 2.472, 21.889], [0.506, 4.262, 20.11], [10.174, 4.346, 18.025], [1.546, 5.96, 21.891], [2.796, 2.459, 23.477], [6.75, 7.717, 23.844], [7.144, 9.294, 19.713], [5.768, 4.166, 20.21], [8.045, 9.462, 23.469], [4.266, 9.458, 22.083], [0.132, 0.713, 22.369], [8.046, 2.461, 23.473], [8.148, 0.754, 19.689], [8.046, 5.962, 23.476], [2.794, 5.957, 23.478], [0.131, 7.712, 22.37], [3.939, 7.709, 23.901], [7.329, 1.98, 16.41], [3.944, 4.208, 23.903], [8.808, 5.95, 18.084], [5.38, 7.71, 22.373], [2.976, 4.049, 19.94], [4.268, 5.96, 22.09], [9.743, 0.49, 18.4], [1.497, 7.709, 23.846], [0.134, 4.213, 22.373], [3.492, 2.202, 18.33], [1.733, 9.478, 19.822], [9.19, 0.71, 23.894], [9.517, 9.464, 22.078], [6.156, 2.525, 18.027], [3.938, 0.704, 23.896], [1.548, 2.469, 21.89], [5.559, 9.568, 18.55], [0.239, 2.338, 18.413], [0.371, 7.8, 20.215], [4.499, 4.132, 18.531], [5.385, 4.212, 22.377], [2.93, 7.856, 20.113], [1.757, 2.425, 19.767], [1.307, 4.027, 16.756], [4.27, 2.462, 22.09], [1.544, 9.46, 21.887], [9.194, 4.211, 23.897], [5.38, 0.71, 22.371], [2.219, 0.079, 15.171], [9.805, 7.656, 18.441], [1.501, 4.212, 23.851], [6.41, 0.3, 15.926], [9.518, 5.962, 22.087], [4.344, 7.941, 18.834], [4.121, 6.68, 14.551], [2.93, 0.668, 20.206], [8.526, 9.27, 18.175], [6.752, 7.731, 16.282], [8.762, 3.774, 16.474], [0.398, 0.621, 20.255], [7.672, 2.241, 11.358], [8.65, 8.976, 14.587], [7.468, 0.195, 12.729], [9.205, 6.022, 14.547], [0.498, 7.884, 12.982], [4.259, 0.604, 18.916], [0.185, 7.77, 16.12], [9.881, 7.652, 14.519], [8.227, 7.546, 19.908], [3.8, 6.022, 18.894], [1.823, 7.798, 11.769], [8.346, 4.429, 14.808], [2.377, 8.582, 16.088], [4.216, 7.606, 17.033], [5.574, 2.632, 13.061], [7.002, 9.181, 15.325]]}, "structure_after_r2SCAN": {"cell_angstrom": [10.5, 10.5, 29.0], "elements": "O O Si O O Si O Si Si O O O Si O O O O O O O O O O Si O O O O O Si Si O Si Si O O O O Si O O O O Si Si O Si Si Si O O Si Si O Si O O O Si O O O Si O Si O O Si O O O Si O O Hf O O O Hf O Hf O O O O O O Hf O O Hf O O O O O Hf O Hf O Hf O Hf O Hf Hf O Hf Hf Hf O Hf O O Hf O O Hf O Hf O Hf O O O O O O O O Hf Hf O Hf O O O O Hf O Hf O O O Ti O O O O O O O O O O O Ti O Ti O O Ti Ti Pm O Pm Ti", "tags": "10111001000001111011110001100110010111100010001010000010110100100001101012122121121112211211112112221122221222212121212211221221111211122221121211111111111111111111111", "positions_angstrom": [[7.047, 8.389, 11.445], [4.267, 9.809, 8.705], [2.624, 1.396, 14.289], [9.532, 3.492, 13.306], [2.902, 0.413, 10.483], [1.011, 0.326, 6.658], [6.202, 9.382, 6.785], [8.638, 0.801, 11.617], [4.406, 6.244, 7.127], [1.91, 1.123, 5.556], [3.037, 5.492, 7.517], [6.726, 3.792, 5.097], [10.164, 8.204, 6.545], [0.83, 6.09, 10.146], [10.12, 1.341, 11.917], [3.175, 6.254, 12.054], [1.082, 3.643, 11.666], [7.624, 4.59, 7.515], [2.144, 8.487, 9.907], [5.334, 10.443, 11.69], [1.251, 2.071, 13.799], [4.453, 4.462, 16.378], [8.337, 10.475, 7.775], [10.288, 6.881, 9.087], [7.386, 8.302, 8.824], [1.612, 3.864, 9.164], [8.709, 10.114, 10.482], [5.408, 3.419, 7.379], [9.9, 5.67, 8.081], [3.688, -0.032, 11.838], [6.482, 9.527, 12.449], [10.489, 1.35, 7.363], [3.357, 1.663, 6.083], [0.642, 4.434, 10.332], [8.288, 2.269, 6.444], [9.489, 4.202, 10.326], [3.556, 2.5, 15.042], [2.748, 4.863, 14.3], [8.123, 8.579, 10.256], [9.252, 4.658, 5.593], [2.946, 2.609, 7.364], [0.332, 9.541, 5.932], [3.178, 9.053, 12.367], [2.288, 4.052, 7.692], [7.985, 3.82, 6.125], [8.599, 2.178, 9.079], [8.196, 3.256, 10.177], [4.647, 9.438, 7.164], [2.716, 9.843, 9.246], [0.233, 6.815, 5.91], [1.908, 10.267, 7.882], [6.268, 4.406, 8.368], [8.918, 1.454, 7.682], [4.84, 5.424, 5.761], [3.053, 3.98, 15.634], [10.433, 8.205, 8.159], [6.055, 8.993, 13.871], [6.761, 3.97, 9.837], [7.622, 9.087, 7.439], [9.261, 7.43, 10.244], [4.16, 0.255, 6.311], [5.475, 5.844, 8.335], [0.245, 2.677, 12.709], [4.175, 7.852, 6.917], [10.364, 5.351, 6.549], [8.543, 8.26, 6.386], [1.026, 4.237, 6.691], [3.914, 5.474, 13.305], [1.403, 5.998, 18.12], [4.233, 2.712, 5.167], [3.572, 1.178, 12.926], [5.255, 3.833, 5.782], [9.565, 0.94, 16.548], [7.403, 0.558, 23.691], [7.695, 2.34, 19.712], [7.406, 4.058, 23.7], [2.152, 0.556, 23.691], [8.942, 3.83, 19.351], [3.447, 9.299, 23.322], [3.755, 9.535, 18.129], [7.825, 5.655, 19.366], [10.173, 2.306, 21.932], [6.214, 0.744, 20.108], [7.111, 5.143, 14.707], [4.818, 4.266, 12.729], [9.844, 7.558, 23.743], [7.451, 5.805, 21.739], [5.855, 6.117, 15.884], [6.63, 5.339, 17.752], [7.448, 9.308, 21.734], [2.612, 5.784, 19.693], [1.21, 9.308, 17.976], [6.364, 7.411, 19.924], [7.385, 2.619, 14.603], [7.452, 2.315, 21.737], [1.122, 4.116, 19.958], [10.704, 4.21, 17.894], [2.2, 5.802, 21.739], [3.45, 2.302, 23.325], [7.404, 7.559, 23.692], [7.745, 9.153, 19.565], [6.373, 4.032, 20.056], [8.699, 9.305, 23.317], [4.92, 9.301, 21.932], [0.786, 0.556, 22.217], [8.7, 2.304, 23.321], [8.768, 0.644, 19.5], [8.7, 5.805, 23.324], [3.448, 5.8, 23.326], [0.785, 7.555, 22.218], [4.593, 7.552, 23.749], [7.871, 1.847, 16.322], [4.598, 4.051, 23.751], [9.358, 5.836, 17.931], [6.034, 7.552, 22.221], [3.577, 3.907, 19.782], [4.922, 5.803, 21.938], [10.339, 0.359, 18.216], [2.151, 7.552, 23.694], [0.788, 4.056, 22.222], [4.061, 2.049, 18.175], [2.356, 9.356, 19.69], [9.844, 0.553, 23.742], [10.171, 9.306, 21.926], [6.716, 2.404, 17.922], [4.592, 0.547, 23.744], [2.202, 2.312, 21.738], [6.127, 9.39, 18.433], [0.823, 2.201, 18.269], [1.025, 7.66, 20.07], [5.091, 3.988, 18.379], [6.039, 4.055, 22.225], [3.574, 7.738, 19.933], [2.361, 2.289, 19.61], [1.775, 3.927, 16.571], [4.924, 2.305, 21.938], [2.198, 9.303, 21.735], [9.848, 4.053, 23.745], [6.034, 0.553, 22.219], [2.483, 0.037, 15.065], [10.383, 7.507, 18.328], [2.155, 4.055, 23.699], [6.895, 0.16, 15.974], [10.172, 5.805, 21.935], [4.922, 7.792, 18.627], [4.698, 6.504, 14.259], [3.58, 0.539, 20.1], [9.124, 9.124, 18.048], [7.13, 7.642, 16.18], [9.214, 3.629, 16.384], [1.03, 0.47, 20.09], [7.757, 2.227, 11.383], [8.976, 8.816, 14.391], [7.642, 0.178, 12.741], [9.692, 5.894, 14.526], [0.841, 7.736, 12.868], [4.876, 0.484, 18.794], [0.633, 7.724, 16.0], [10.282, 7.552, 14.433], [8.851, 7.412, 19.798], [4.381, 5.874, 18.726], [2.15, 7.676, 11.672], [8.719, 4.364, 14.757], [2.705, 8.673, 16.169], [4.553, 7.497, 16.83], [5.784, 2.421, 13.151], [7.373, 9.084, 15.228]]}, "notes_on_the_results": {"known_limit": "Where our DFT code holds a lanthanide's 4f shell in the core, it uses pslibrary's PAW files with an added f projector. That projector was set by agreement with VASP, so a repeat in VASP isn't wholly independent. "}, "run_times": ["melt and quench of 2 cells with the learned potential PET-MAD, 64 runs (167 atoms): 2,032 to 8,424 s each on 4 vCPUs (AMD EPYC, Intel Xeon).", "r²SCAN relaxation in our DFT code, 128 runs (167 atoms): 123 to 1,285 s each on 16 vCPUs (AMD EPYC, Intel Xeon).", "HSE06 single point in our DFT code, 4 runs (167 atoms): 502 to 1,219 s each on 16 vCPUs (AMD EPYC, Intel Xeon)."]}